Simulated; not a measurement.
{"formula": "Ca2ZnN2", "space_group": "I4/mmm", "property": "point defect", "of": {"defect": "O on N's site"}, "method": {"name": "r²SCAN supercell at one k-point, searched from several starting structures in PBEsol, corrected for its size, and set against HSE06's band edges", "program": "VASP 6.6.1, with our DFT code for the band edges and the permittivity, and pydefect 0.10.1 for the correction", "known_error": "Twenty donors' levels were 0.15 eV from measured ones on average, but the seven deeper than 0.1 eV were 0.4 off and the worst 1.4; formation energies were 0.5 eV off for Schottky and Frenkel pairs, nearly all in halides, and a like calculation of neutral oxygen vacancies was 0.8 eV off."}, "notes": ["Charges from +1 to −1 were calculated, in a supercell of 60 atoms whose images lie 10.1 Å apart. There, at one mean-value k-point, away from Γ, VASP relaxed ten defect structures with PBEsol, and then, with r²SCAN, the best at each charge that the defect held. A relaxation stops, often at its first step in the second functional, once it is predicted to gain under 4 meV more in the first or 8 meV in the second, and that gain is counted. One that runs out of steps may have up to 50 meV left. The size correction (after Kumagai and Oba) uses a static permittivity of 14.0 to 14.1 by axis.", "N₂ and O₂ are taken as no richer than at 1000 K and 1 bar, and all else is at 0 K.", "Only the nearest neighbours are listed, so longer bonds may be left out."], "caution": "Some of these results are doubtful; see the notes after them.", "values": {"host_band_gap_eV": 1.65, "stable_charges": null, "transition_levels": [{"charges": "+1/0", "above_valence_band_eV": null, "below_conduction_band_eV": null}], "formation_energy_with_fermi_level_at_valence_band_top_eV": {"+1": 0.01, "0": null}, "formation_energy_with_fermi_level_in_mid_gap_eV": 0.84, "growth_for_these_energies": {"favours_the_defect": "most", "chemical_potentials_from_elements_at_0_K_eV": {"O": -5.36, "N": -1.03}, "in_equilibrium_with": ["N₂ gas at 1000 K and 1 bar", "solid CaO from the Materials Project", "solid Ca₄Zn₅₁ from the Materials Project"]}}, "structure": {"cell": {"a": 3.571, "c": 12.503}, "sites": [["Ca", "4e", 0, 0, 0.3369], ["Zn", "2a", 0, 0, 0], ["N", "4e", 0, 0, 0.1456]], "relaxed_in": "r²SCAN", "starting_structure": "a measured one from the Crystallography Open Database"}, "ground_state": {"method": "r²SCAN", "program": "our DFT code", "energy_above_hull_meV_per_atom": 0, "magnetic_order": "none"}, "notes_on_the_results": {"notes": ["Aligned by the mean electrostatic potential, HSE06's valence-band top lies 0.48 eV below r²SCAN's, and its conduction-band bottom 0.15 eV above r²SCAN's, whose gap is 1.01 eV with the supercell's settings. Unless it is said below, a deep level stays put while those edges move, so its depth changes by that edge's shift.", "The level (+1/0) isn't settled: at a charge of 0, the search for a trapped electron found only one that has at most a quarter of its orbital on any one atom, and whose depth this method can't give. Such a carrier can still be a small polaron that one atom shares with its neighbours. By r²SCAN or r²SCAN+rVV10, with the self-interaction taken out, most that we examined had over two thirds of their orbital on seven atoms.", "At a charge of +1, it has 1 Zn at 1.83 Å and 5 Ca at 2.38 to 2.60 Å, where N had 1 Zn at 1.82 Å and 5 Ca at 2.39 to 2.53 Å. At a charge of −1, it has 1 Zn at 2.02 Å and 5 Ca at 2.30 to 2.63 Å, where N had 1 Zn at 1.82 Å and 5 Ca at 2.39 to 2.53 Å.", "These further numbers aren't settled. A state at a charge of 0 isn't counted, since a carrier might trap itself more deeply. If it is counted, then by r²SCAN's own states, at +1, 0 and −1, (+1/−1) lies 0.14 eV below the conduction-band bottom, and the metastable (+1/0) lies 0.12 eV below the conduction-band bottom. A carrier in a wide orbital is counted from its band edge there, and moves with it from r²SCAN to HSE06. The energy of an electron in a wide orbital depends on the cell. At its one k-point, the perfect crystal's lowest empty level lies 0.16 eV above the conduction-band bottom. At a charge of 0 the search for a trapped electron found one that is bound by 0.44 eV, but only 20% of it lies on its leading atom. The distortion that traps the electron costs 0.65 eV, so that its light would peak at 0.55 eV.", "At a charge of −1, but for the move of the conduction-band bottom to HSE06's, electrons are bound hardly more deeply than in the perfect crystal, if at all, and may lie on the host. So that charge isn't counted. Whether a charge more negative than 0 is stable isn't known, since that turns on an energy that this method can't give.", "These numbers aren't settled, and are only for information. The charges that came out stable are +1 and −1. With the Fermi level at the valence-band top, the formation energy came out at 1.58 eV or less at a charge of 0 and 3.04 eV at −1. A bound isn't a run's energy, but that of the next charge with a weakly bound carrier added. Counted from the valence-band top, the runs put the level (+1/−1) at 1.51 eV.", "The remaining notes are on the crystal's structure and ground state.", "At its size, the gap in r²SCAN is typically 20 to 40% too narrow, by our tests, and can be under half the real one."]}, "run_times": {"this_property": ["Our DFT code, r²SCAN single point (5 atoms, 147 k-points): 5 s on 4 vCPUs (AMD EPYC).", "Our DFT code, HSE06 single point with band energies (5 atoms, 243 k-points, bands at 4 k-points): 34 s on 16 vCPUs (AMD EPYC).", "Our DFT code, r²SCAN single point with band energies (5 atoms, 243 k-points, bands at 4 k-points): 5 s on 4 vCPUs (AMD EPYC).", "Our DFT code, r²SCAN DFPT Γ-point phonons, permittivity and Born charges with their ground state (5 atoms, 288 k-points, further k-points of its own for the field's response): 30 s on 4 vCPUs (Intel Xeon 6975P-C).", "pydefect, finite-size charge corrections, 13 runs: 2 to 4 s each on 4 vCPUs, summing to 32 s.", "Its runs, timed or not, include those on the perfect crystal, and any on an element, but not those behind its hull of competing phases."]}}